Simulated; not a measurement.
{"formula": "LaAcNpN4", "space_group": "I4mm", "property": "magnetic ground state among collinear orders", "method": {"name": "r²SCAN", "program": "dft", "known_error": "On compounds of Ce, Yb and the actinides in our tests, it told rightly whether a magnet has a net moment or is an antiferromagnet in 29 of 41, and gave moments to 30 of 43 that have no magnetic order."}, "notes": ["The moments are spins alone, and a site's is that within a sphere whose radius is about 0.4 of its atom's shortest bond.", "A label such as N1 counts that element's sites, in the structure's order.", "The values with spin–orbit coupling rest on a further run, with no atom moved and the spins started along c. All the others leave it out. A small change in an actinide's spin doesn't show that the coupling matters little.", "A partly filled 5f shell has several states in r²SCAN, and a calculation can end in one that is up to 0.1 eV per atom above the lowest, with another gap and another ranking of the magnetic orders.", "The moments on neptunium are the spins alone, without the orbital moment, which opposes the spin and is usually as large or larger. The real moments on neptunium, and their order, may be quite different, or they may vanish.", "The fillings of the 5f orbitals in these states weren't compared, so some of the difference between them may not be a coupling of the spins.", "r²SCAN puts the filled 5f levels of neptunium too high and the empty ones too low, so the real gap may be much wider than r²SCAN's.", "With spin–orbit coupling a gap in r²SCAN is usually too narrow, so it needn't be nearer the real one than the gap without."], "caution": "Some of these results are doubtful; see the notes after them.", "structure": {"cell": {"a": 4.236, "c": 13.118}, "sites": [["La", "2a", 0, 0, 0], ["Ac", "2a", 0, 0, 0.2954], ["Np", "2a", 0, 0, 0.6463], ["N", "2a", 0, 0, 0.4834], ["N", "2a", 0, 0, 0.817], ["N", "4b", 0, 0.5, 0.1442]], "relaxed_in": "r²SCAN", "starting_structure": "a calculated one from the Alexandria database"}, "values": {"magnetic_order": "antiferromagnetic", "kind_of_order_is_decided_in_this_method": true, "net_moment_μB_per_formula_unit": 0.0, "site_moments_μB": {"Np": [1.17, -1.17], "N1": [0.06, -0.06], "N2": [0.06, -0.06]}, "with_spin_orbit": {"sizes_of_spin_moments_μB": {"Np": 1.09}}, "without_it_on_the_same_k_points": {"sizes_of_spin_moments_μB": {"Np": 1.17}}, "list_of_orders": [{"order": "the ground state's order (spins opposed in all of the Np–Np pairs at 4.24 Å and half at 7.21 Å)", "energy_meV_per_magnetic_atom": -40}, {"order": "spins opposed in half of the Np–Np pairs at 4.24 Å and half at 7.21 Å", "energy_meV_per_magnetic_atom": -20}, {"order": "parallel spins", "energy_meV_per_magnetic_atom": 0}, {"order": "spins opposed in none of the Np–Np pairs at 4.24 Å and all at 7.21 Å", "energy_meV_per_magnetic_atom": 0.2}]}, "ground_state": {"method": "r²SCAN", "program": "dft", "energy_above_hull_meV_per_atom": 38}, "notes_on_the_results": {"notes": ["By their coarse meshes of k-points, the list's energies can be several meV off.", "Spins are opposed in all of the Np–Np pairs at 4.24 Å and in none at 5.99 Å. The spins form alternating (110) layers, 3.0 Å apart. The pairs that N bridges at over 140° are Np–N–Np at 4.24 Å (179°), all opposed.", "This is the lowest state found from six collinear starts. The list's distances and energies, per Np, are from rougher runs with fewer k-points, on the structure relaxed from parallel spins. With the full k-points, and relaxed only where that promised a gain, this state lies 40 meV per Np below parallel spins. Relaxing this order promised next to no gain, so its structure is the one to which the parallel start relaxed. The list leaves out the state without moments, which lies at +600."]}}